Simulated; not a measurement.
{"formula": "CaTiIr2Al", "space_group": "I-4m2", "property": "relaxed structure and formation energy", "method": {"name": "r²SCAN", "program": "our DFT code", "known_error": "On alloys and other crystals with few anions or none in our tests, it missed measured formation enthalpies by 0.05 eV per atom and volumes by 1.5% on average. Its competing phases and elements may have used any of our builds. Put on one zero, their energies agreed within 0.13 meV per atom in nine of ten, but about one magnetic run in fifty ended in another state."}, "notes": ["A learned potential took the relaxation's first steps, and DFT finished it. No distortion of lower symmetry was looked for, except any that an order of spins or orbitals brings, so the crystal may be unstable against one.", "The values with spin–orbit coupling rest on a further run, with no atom moved. All the others leave it out. In our tests on six compounds, our DFT code and VASP differed by 0.01 eV per atom on average in the coupling's effect on the formation energy.", "The hull is built from a list of measured and predicted phases of these elements, in the same method. Most of those were relaxed by a learned potential and then loosely by DFT, which in a few left the potential's cell as it was.", "In our tests the cohesive energies of 22 transition metals missed by 0.4 eV per atom on average, and a compound carries its elements' errors in proportion.", "The states at the Fermi level are averaged over about 0.1 eV.", "Our list of phases has no other structure of this formula, so none was compared."], "structure": {"cell": {"a": 4.097, "c": 11.091}, "sites": [["Ca", "2a", 0, 0, 0], ["Ti", "2c", 0, 0.5, 0.25], ["Ir", "4e", 0, 0, 0.3841], ["Al", "2d", 0, 0.5, 0.75]], "relaxed_in": "r²SCAN", "before_relaxation": {"source": "a calculated one from the Alexandria database", "space_group": "I-4m2", "cell": {"a": 4.12, "c": 11.168}, "sites": [["Ca", "2a", 0, 0, 0], ["Ti", "2c", 0, 0.5, 0.25], ["Ir", "4e", 0, 0, 0.3839], ["Al", "2d", 0, 0.5, 0.75]]}}, "values": {"formation_energy_eV_per_atom": -0.839, "energy_above_hull_meV_per_atom": 25, "cohesive_energy_eV_per_atom": 5.76, "band_gap_eV": 0.0, "states_at_fermi_level_per_eV_per_atom": 0.53, "unenhanced_sommerfeld_coefficient_mJ_per_K2_per_mol_of_atoms": 1.25, "density_g_per_cm3": 8.91, "volume_Å3_per_atom": 18.62, "magnetic_order": "none", "formation_energy_with_spin_orbit_eV_per_atom": -0.824, "band_gap_with_spin_orbit_eV": 0.0, "states_at_fermi_level_with_spin_orbit_per_eV_per_atom": 0.55, "dimensions_of_bonding": 3, "is_polar": false, "nearest_neighbours_Å": {"Ir–Al": 2.53, "Ti–Ir": 2.53, "Ca–Ir": 3.17}, "neighbours": {"Ca": "8 Ir at 3.17 Å, 4 Ti at 3.45 Å and 4 Al at 3.45 Å", "Ti": "4 Ir at 2.53 Å, 4 Al at 2.90 Å and 4 Ca at 3.45 Å [distorted cuboctahedron]", "Ir": "2 Ti at 2.53 Å, 2 Al at 2.53 Å, 1 Ir at 2.57 Å and 4 Ca at 3.17 Å", "Al": "4 Ir at 2.53 Å, 4 Ti at 2.90 Å and 4 Ca at 3.45 Å [distorted cuboctahedron]"}, "lowest_mixture_of_other_formulas": [{"formula": "Ir2TiAl", "space_group": "I4/mmm", "share_of_atoms": 0.673, "formation_energy_eV_per_atom": -1.078, "structure_is_from": "OQMD"}, {"formula": "Ca5Ir", "space_group": "Pnma", "share_of_atoms": 0.234, "formation_energy_eV_per_atom": -0.237, "structure_is_from": "the Materials Project"}, {"formula": "Ti13Ir8Al9", "space_group": "R3m", "share_of_atoms": 0.073, "formation_energy_eV_per_atom": -0.921, "structure_is_by_analogy": true}, {"formula": "CaIrAl2", "space_group": "Pnma", "share_of_atoms": 0.019, "formation_energy_eV_per_atom": -0.79, "structure_is_by_analogy": true}], "energy_above_that_mixture_meV_per_atom": 25}, "notes_on_the_results": {"notes": ["The formation energy is relative to fcc Ca, ω-Ti (lower in r²SCAN than its usual form), fcc Ir and fcc Al.", "No lower state came from starting with parallel or opposed spins."]}, "run_times": {"relaxation_and_ground_state": ["The learned potential PET-MAD, first guess at the structure, which DFT may not use (5 atoms): 15 s on 4 vCPUs (AMD EPYC).", "Our DFT code, r²SCAN single point, 10 runs: from 6 s (5 atoms, 400 k-points, light settings) to 25 s (10 atoms, 200 k-points, spin-polarised, light settings) on 4 vCPUs (AMD EPYC), summing to 1.9 min.", "Our DFT code, r²SCAN single point (10 atoms, 288 k-points, spin-polarised, light settings): 25 s on 16 vCPUs (AMD EPYC).", "Our DFT code, r²SCAN relaxation, 2 runs (5 atoms): 15 s (400 k-points, 6 steps) and 21 s (864 k-points, 4 steps) on 4 vCPUs (AMD EPYC).", "Our DFT code, r²SCAN single point with band energies (5 atoms, 512 k-points, bands at 187 k-points): 17 s on 4 vCPUs (AMD EPYC).", "Our DFT code, r²SCAN single point with density of states (5 atoms, 243 k-points, 1,944-point k-mesh for the density of states): 19 s on 4 vCPUs (AMD EPYC).", "Our DFT code, r²SCAN+SOC single point with density of states (5 atoms, 243 k-points, 1,944-point k-mesh for the density of states): 26 s on 16 vCPUs (AMD EPYC).", "Together these used 27 vCPU-minutes."]}}